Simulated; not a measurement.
{"formula": "AgZnGaS3", "space_group": "Cm", "property": "piezoelectric response", "method": {"name": "r²SCAN, from the Berry phases and stresses of strained cells, the Born charges and the vibrations at Γ, at 0 K", "program": "dft", "known_error": "In our tests of r²SCAN on three crystals like wurtzite, d₃₃ was 2 to 20% from the measured one, and a soft crystal's coefficients, or those whose electrons' and atoms' parts largely cancel, can be much further off."}, "notes": ["The coefficients are the independent ones of one domain, in Voigt's notation, with x along a and y in the plane of a and b. e is for a held strain, and d for a free crystal.", "The remaining notes are on the crystal's structure and ground state.", "r²SCAN puts Cu's and Ag's filled d levels too high, so such a compound's gap is typically 0.6 to 1.1 eV too narrow, and can close."], "values": {"largest_longitudinal_e_C_per_m2": 0.27, "largest_longitudinal_d_pC_per_N": 3.5, "largest_shear_d_pC_per_N": 6.8, "size_of_hydrostatic_d_pC_per_N": 0.2, "largest_longitudinal_g_mV_m_per_N": 44.5, "largest_thickness_coupling_k2_percent": 0.7, "largest_shear_thickness_coupling_k2_percent": 2.0, "largest_clamped_film_e31f_C_per_m2": 0.28, "largest_harvesting_figure_GPa": 0.9, "e_C_per_m2": {"e11": -0.2, "e12": 0.03, "e13": 0.19, "e15": 0.1, "e24": -0.08, "e26": 0.01, "e31": 0.07, "e32": -0.08, "e33": 0.1, "e35": 0.14}, "d_pC_per_N": {"d11": -3.1, "d12": 0.1, "d13": 2.9, "d15": 2.5, "d24": -2.7, "d26": -0.7, "d31": 0.6, "d32": -1.0, "d33": 0.6, "d35": 4.4}, "elastic_constants_GPa": {"C11": 120, "C12": 41.0, "C13": 56.2, "C22": 110, "C23": 53.8, "C33": 112, "C44": 32.4, "C55": 27.4, "C66": 17.4, "C15": 0.2, "C25": -7.0, "C35": 11.7, "C46": -8.3}}, "structure": {"cell": {"a": 12.933, "b": 3.798, "c": 5.666, "beta": 115.86}, "sites": [["Ag", "2a", 0, 0, 0], ["Zn", "2a", 0.3326, 0, 0.3155], ["Ga", "2a", 0.6638, 0, 0.6643], ["S", "2a", 0.1777, 0, 0.4378], ["S", "2a", 0.4986, 0, 0.6981], ["S", "2a", 0.8182, 0, 0.0662]], "relaxed_in": "r²SCAN", "starting_structure": "a calculated one, made by putting other elements into a structure from the Materials Project or the Crystallography Open Database and relaxing it with the learned potential PET-OMat"}, "ground_state": {"method": "r²SCAN", "program": "dft", "energy_above_hull_meV_per_atom": 22, "magnetic_order": "none"}, "notes_on_the_results": {"notes": ["The longitudinal e is largest in size along (x, y, z) = (0.51, 0.00, 0.86), at +0.27 C/m². Of that, −0.67 comes from the electrons with the atoms held, and +0.94 from the atoms' shifts.", "A plate's most nearly longitudinal thickness vibration has a coupling k² of up to 0.7%, with the plate's normal along (x, y, z) = (0.51, 0.00, 0.86). Along it, the static permittivity with the cell held is 8.6, and the stiffness against stretching is 127 GPa. A shear thickness vibration's k² is up to 2.0%, with the normal along (x, y, z) = (0.91, 0.00, 0.42). Its motion is along (x, y, z) = (−0.44, 0.00, 0.90), with an e of 0.24 C/m² in size and a stiffness at zero field of 34.5 GPa. The static permittivity along that normal is 8.8.", "In a film that its substrate holds in the plane, the transverse coefficient e₃₁,f, which is the charge on its faces for a stretch in the plane, is up to 0.28 C/m² in size, with the film's normal along (x, y, z) = (−0.98, 0.00, 0.17). With that normal, e₃₁,f is −0.28 C/m² for a stretch along (x, y, z) = (0.17, 0.00, 0.98), against −0.13 for one across that. Of the −0.28, +0.67 comes from the electrons with the atoms held, and −0.95 from the atoms' shifts. The harvesting figure e₃₁,f²/ε is up to 0.9 GPa, with the normal along (x, y, z) = (−0.98, 0.00, 0.17), where the film's relative permittivity is 9.1.", "In size, the largest longitudinal d is 3.5 pC/N, along (x, y, z) = (0.53, 0.00, 0.85). The largest voltage coefficient g of a plate with electrodes on its faces, which is d over the free crystal's permittivity, both along its normal, is 44.5 mV m/N, along (x, y, z) = (0.52, 0.00, 0.85). The largest shear coefficient of any cut is 6.8 pC/N in size, with the field along (x, y, z) = (0.90, 0.00, 0.43), and the shear in a plane that contains the field. The hydrostatic coefficient, which is the polarisation that an equal pressure on all sides gives, is 0.2 pC/N in size."]}, "run_times": {"this_property": ["r²SCAN DFPT Γ-point phonons, permittivity and Born charges with their ground state (6 atoms, 200 k-points, 1,372-point k-mesh for the density and further k-points of its own for the field's response): 49 s on 16 vCPUs (AMD EPYC).", "r²SCAN single point with Berry-phase polarisation, 5 runs (6 atoms, 486 k-points): 38 to 52 s each on 4 vCPUs (AMD EPYC), summing to 3.8 min.", "r²SCAN single point with Berry-phase polarisation, 4 runs (6 atoms, 486 k-points): 24 to 31 s each on 16 vCPUs (AMD EPYC), summing to 1.9 min.", "Together these used 58 vCPU-minutes."]}}